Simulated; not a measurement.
{"material": "amorphous Hf₀.₈Y₀.₂O₁.₁₆N₀.₅ on monolayer WSe₂", "family": "amorphous insulators on monolayer channels", "design": {"channel": "WSe2", "host": "Hf", "guest": "Y", "share": 0.2, "nitrogen": 0.3}, "what": "one periodic stack of amorphous Hf₀.₈Y₀.₂O₁.₁₆N₀.₅ and monolayer WSe₂, with two interfaces", "formula": "Hf36W12Y9H8N23O55Se24", "method": "A stack is periodic, with one perfect trigonal prismatic sheet of 12 formula units between the two faces of a film of the insulator. The film was melted and quenched alone by the learned potential PET-MAD, with every mass set to 25 u, and four hydrogens on each face, which extra anions balance (two H₂O in an oxide). Restraints kept it within 21 Å, the anions apart, and each hydrogen on an anion near its face. That potential, with D3's dispersion, laid the sheet on the film and set the stack's height. Then r²SCAN+rVV10 relaxed its atoms for up to about eight steps at Γ, and r²SCAN at one other k-point lined up the sheet and the film's middle by the potentials at their atoms. The insulator's edges are medians over 6 cells of the glass alone, which PET-MAD quenched and r²SCAN relaxed. They are from PBE0 with 1/ε∞ of exact exchange, in one snapshot of PET-MAD's zero-point and 300 K vibrations. The sheet is cut from the 2H crystal, as r²SCAN+rVV10 relaxes that. Its edges are the free sheet's in HSE06, each moved as spin–orbit coupling moves r²SCAN's. The code is our DFT code, but for the crystal, the spin–orbit shifts and the glass's ε∞, which are VASP's.", "check_against_measurements": {"summary": "This method failed its check, against 20 barriers for holes by photoemission on MoS₂ and WS₂ of one or more layers. A change of insulator was 1.31 eV off (root mean square), where 0.5 was allowed and predicting no change gives 1.28. The values were 1.0 eV off, and the worst, one each of TiO₂ and ZnO, 2.5 eV. Three changes of channel on silica were 0.95 eV off, against 0.57. Six conduction edges by internal photoemission were from 0.4 eV too low to 1.4 eV too high. These figures are from before hydrogen was tethered to the anions in the melt. The channel's gap, which the barrier for electrons subtracts, is unchecked, as are the density, the permittivity and the bonds.", "properties": {}}, "caveats": ["The barriers rest on the dipoles of the film's faces, which the potential and the assumed amount of hydrogen set, and the standard errors leave that out. The potential feels no long-range field, and nothing keeps a film unpolarised. So a stack's barriers are for the film's middle, between faces whose own can differ by 2 eV. An insulator that is grown on a sheet may meet it quite differently, and its screening of the sheet's gap isn't included.", "A stack has a gap if r²SCAN gives it over 0.3 eV at its one k-point. The others are averaged in, and the mean is unsound if they are the majority.", "By our own rule, a cell is partly crystallised if its cations' strongest Bragg peak is over half a perfect crystal's. Glassy ones have 0.15 to 0.4 of it, and some lie between.", "The hybrid's gaps of these glasses can miss those of real films by about 2 eV either way. Silica's is 9.9 eV against a measured 8.9 (Afanas'ev and Stesmans, 2000).", "The quick quench leaves defects in some films, such as molecules of water, or silicon with under four anions."], "this_stack": {"electron_barrier_ev": 1.82, "hole_barrier_ev": 0.686, "r2scan_gap_at_one_k_point_ev": 1.615}, "mean_of_all_stacks": {"electron_barrier_ev": 1.687, "hole_barrier_ev": 0.821, "percent_with_a_gap": 100.0}, "partly_crystallised": false, "strongest_bragg_peak_of_the_cations": 0.379, "closest_pair_across_without_hydrogen": {"atoms": "Se–O", "angstrom": 2.87}, "hydrogens_on_no_anion": 0, "oxygens_with_two_or_more_hydrogens": 0, "quench_ps": 14.1, "structure_from_learned_potential": {"lattice_angstrom": [[11.424, 0.0, 0.0], [-5.712, 9.894, 0.0], [0.0, 0.0, 23.815]], "sites_fractional": [["W", 0.1757, 0.6911, 0.0501], ["Se", 0.8445, 0.359, 0.9799], ["Se", 0.8411, 0.3587, 0.12], ["W", 0.3424, 0.0255, 0.0498], ["Se", 0.0103, 0.6925, 0.9798], ["Se", 0.0094, 0.6922, 0.1198], ["W", 0.1749, 0.1906, 0.0512], ["Se", 0.8444, 0.8607, 0.9793], ["Se", 0.8427, 0.8593, 0.1196], ["W", 0.343, 0.5259, 0.0511], ["Se", 0.0101, 0.1924, 0.9808], ["Se", 0.0083, 0.1907, 0.1211], ["W", 0.5093, 0.8595, 0.0491], ["Se", 0.1753, 0.5218, 0.9823], ["Se", 0.176, 0.5255, 0.121], ["W", 0.5101, 0.3584, 0.0498], ["Se", 0.1757, 0.026, 0.9803], ["Se", 0.1762, 0.0241, 0.1203], ["W", 0.6768, 0.6961, 0.049], ["Se", 0.3413, 0.3573, 0.9821], ["Se", 0.3448, 0.3591, 0.1204], ["W", 0.8426, 0.0256, 0.0499], ["Se", 0.5073, 0.6916, 0.9795], ["Se", 0.5106, 0.6947, 0.1195], ["W", 0.6762, 0.192, 0.0494], ["Se", 0.3403, 0.8578, 0.9796], ["Se", 0.3429, 0.8588, 0.1196], ["W", 0.8446, 0.526, 0.0496], ["Se", 0.5091, 0.1919, 0.9794], ["Se", 0.5101, 0.1924, 0.1196], ["W", 0.0095, 0.8591, 0.0499], ["Se", 0.6777, 0.5279, 0.9812], ["Se", 0.6774, 0.5291, 0.1172], ["W", 0.0086, 0.3574, 0.0513], ["Se", 0.6768, 0.0257, 0.9794], ["Se", 0.6752, 0.0252, 0.1193], ["O", 0.057, 0.0462, 0.6286], ["O", 0.5097, 0.847, 0.694], ["Hf", 0.9, 0.8622, 0.3357], ["Hf", 0.9691, 0.1515, 0.428], ["O", 0.2949, 0.9761, 0.5157], ["O", 0.2733, 0.4744, 0.4635], ["Y", 0.4747, 0.1922, 0.8169], ["O", 0.8127, 0.6836, 0.8438], ["Y", 0.6368, 0.7564, 0.7365], ["Hf", 0.1509, 0.9931, 0.4562], ["N", 0.5953, 0.4046, 0.8583], ["N", 0.6588, 0.1076, 0.7372], ["O", 0.2576, 0.5908, 0.6676], ["Y", 0.4853, 0.1688, 0.5369], ["O", 0.9078, 0.2435, 0.6881], ["N", 0.3636, 0.1809, 0.304], ["Hf", 0.6711, 0.9784, 0.5257], ["O", 0.4022, 0.6832, 0.4017], ["O", 0.3939, 0.5732, 0.3036], ["N", 0.2915, 0.161, 0.4152], ["N", 0.8154, 0.7016, 0.7311], ["Hf", 0.7793, 0.2965, 0.4651], ["O", 0.7993, 0.8994, 0.8005], ["O", 0.5311, 0.5319, 0.7618], ["Hf", 0.419, 0.7122, 0.6207], ["O", 0.3423, 0.6977, 0.5348], ["N", 0.0982, 0.2887, 0.3658], ["O", 0.8698, 0.444, 0.4062], ["Hf", 0.8291, 0.3026, 0.6039], ["N", 0.2321, 0.2969, 0.2626], ["O", 0.7476, 0.9102, 0.3464], ["O", 0.8557, 0.4765, 0.7992], ["O", 0.5101, 0.8611, 0.3228], ["Hf", 0.6421, 0.0038, 0.3801], ["O", 0.5795, 0.3036, 0.4558], ["Hf", 0.9026, 0.5974, 0.5426], ["Y", 0.1332, 0.4703, 0.5276], ["O", 0.9253, 0.2882, 0.8037], ["N", 0.2186, 0.4814, 0.7779], ["Hf", 0.172, 0.1519, 0.3328], ["O", 0.1711, 0.8484, 0.4142], ["O", 0.6551, 0.4563, 0.234], ["O", 0.9551, 0.2971, 0.4866], ["N", 0.0089, 0.995, 0.3991], ["O", 0.3993, 0.0779, 0.732], ["O", 0.5066, 0.7936, 0.8031], ["Hf", 0.9426, 0.8506, 0.7875], ["Hf", 0.3405, 0.6305, 0.8319], ["O", 0.4198, 0.9869, 0.8412], ["Hf", 0.7865, 0.5203, 0.3031], ["N", 0.7953, 0.6917, 0.5733], ["O", 0.7589, 0.37, 0.6664], ["O", 0.0185, 0.4951, 0.722], ["Y", 0.1452, 0.7124, 0.6874], ["O", 0.6502, 0.7028, 0.4225], ["O", 0.0463, 0.733, 0.6033], ["N", 0.0775, 0.6348, 0.5009], ["N", 0.2383, 0.3073, 0.6948], ["Hf", 0.0073, 0.6507, 0.4141], ["N", 0.7857, 0.3916, 0.5403], ["Hf", 0.3329, 0.3319, 0.4658], ["O", 0.6772, 0.6535, 0.3035], ["O", 0.0857, 0.8686, 0.8415], ["Hf", 0.0465, 0.4889, 0.8066], ["Hf", 0.6789, 0.0201, 0.6584], ["Hf", 0.5904, 0.5705, 0.5849], ["Y", 0.3188, 0.8052, 0.3668], ["O", 0.3421, 0.2439, 0.5385], ["O", 0.8822, 0.4164, 0.2872], ["O", 0.0956, 0.8823, 0.7104], ["O", 0.6301, 0.1176, 0.4956], ["Y", 0.9231, 0.8283, 0.6472], ["N", 0.4278, 0.4346, 0.3881], ["Hf", 0.803, 0.3167, 0.7408], ["Hf", 0.4593, 0.9248, 0.7612], ["O", 0.3082, 0.2121, 0.7892], ["N", 0.8433, 0.6424, 0.464], ["O", 0.0221, 0.4499, 0.6087], ["N", 0.6315, 0.4009, 0.3512], ["O", 0.0079, 0.9254, 0.5211], ["N", 0.2576, 0.7777, 0.7704], ["N", 0.9256, 0.6961, 0.344], ["Hf", 0.998, 0.1084, 0.5621], ["N", 0.8141, 0.1864, 0.3926], ["N", 0.178, 0.6282, 0.8673], ["O", 0.5316, 0.3941, 0.6269], ["O", 0.5812, 0.8906, 0.4482], ["O", 0.6174, 0.3318, 0.7516], ["Hf", 0.812, 0.7923, 0.4972], ["Hf", 0.9622, 0.3787, 0.3517], ["O", 0.5769, 0.6833, 0.6468], ["Y", 0.8834, 0.0935, 0.7625], ["Hf", 0.2271, 0.8255, 0.8481], ["O", 0.5949, 0.1529, 0.6155], ["O", 0.7889, 0.944, 0.6871], ["O", 0.1176, 0.1892, 0.4876], ["Hf", 0.5681, 0.7202, 0.3436], ["O", 0.0399, 0.9962, 0.2867], ["O", 0.8459, 0.0004, 0.4908], ["O", 0.3792, 0.5127, 0.5879], ["Hf", 0.5376, 0.236, 0.6749], ["Hf", 0.4725, 0.6588, 0.4772], ["O", 0.3864, 0.4859, 0.8597], ["N", 0.133, 0.5715, 0.3694], ["O", 0.0459, 0.0528, 0.7597], ["Hf", 0.2199, 0.7942, 0.5501], ["Hf", 0.1137, 0.4001, 0.6771], ["O", 0.3418, 0.1573, 0.6439], ["Hf", 0.4728, 0.2099, 0.377], ["Hf", 0.7146, 0.534, 0.7839], ["Hf", 0.2693, 0.4887, 0.3715], ["N", 0.8185, 0.1124, 0.586], ["Hf", 0.3361, 0.394, 0.7687], ["Hf", 0.2113, 0.0885, 0.7135], ["O", 0.1282, 0.3013, 0.591], ["O", 0.5566, 0.9085, 0.5929], ["O", 0.3035, 0.8146, 0.6245], ["Hf", 0.6333, 0.5084, 0.4266], ["Hf", 0.313, 0.3137, 0.6136], ["O", 0.6278, 0.7683, 0.5322], ["O", 0.485, 0.0419, 0.38], ["N", 0.5221, 0.5057, 0.4983], ["Y", 0.4723, 0.4287, 0.2891], ["H", 0.6518, 0.3826, 0.2129], ["H", 0.1804, 0.3451, 0.2525], ["H", 0.2299, 0.2452, 0.2272], ["H", 0.3651, 0.1441, 0.2652], ["H", 0.3456, 0.4331, 0.8933], ["H", 0.6632, 0.4098, 0.8874], ["H", 0.8364, 0.6723, 0.8813], ["H", 0.543, 0.4438, 0.8775]]}, "structure_after_r2scan": {"lattice_angstrom": [[11.424, 0.0, 0.0], [-5.712, 9.894, 0.0], [0.0, 0.0, 23.815]], "sites_fractional": [["W", 0.1595, 0.7036, 0.0526], ["Se", 0.8285, 0.3722, 0.9823], ["Se", 0.8256, 0.3721, 0.1227], ["W", 0.3265, 0.0388, 0.052], ["Se", 0.9944, 0.7051, 0.9819], ["Se", 0.9934, 0.7052, 0.1227], ["W", 0.1599, 0.2048, 0.0532], ["Se", 0.829, 0.8742, 0.9812], ["Se", 0.8272, 0.8723, 0.1223], ["W", 0.3277, 0.5399, 0.053], ["Se", 0.9948, 0.2065, 0.9826], ["Se", 0.9932, 0.2042, 0.1236], ["W", 0.4935, 0.8722, 0.0515], ["Se", 0.1593, 0.5357, 0.9838], ["Se", 0.1609, 0.5388, 0.1238], ["W", 0.4958, 0.3732, 0.0518], ["Se", 0.16, 0.0395, 0.9821], ["Se", 0.1604, 0.0378, 0.1228], ["W", 0.661, 0.7086, 0.0511], ["Se", 0.3263, 0.3714, 0.9835], ["Se", 0.3299, 0.3733, 0.1224], ["W", 0.8277, 0.0392, 0.0522], ["Se", 0.4921, 0.7053, 0.9812], ["Se", 0.4952, 0.7078, 0.1223], ["W", 0.6602, 0.205, 0.0519], ["Se", 0.3242, 0.8704, 0.9817], ["Se", 0.3272, 0.872, 0.122], ["W", 0.8275, 0.5395, 0.0522], ["Se", 0.4935, 0.2048, 0.9817], ["Se", 0.4939, 0.2057, 0.1221], ["W", 0.994, 0.8721, 0.0521], ["Se", 0.662, 0.5418, 0.9823], ["Se", 0.6615, 0.5435, 0.1209], ["W", 0.9938, 0.3713, 0.0538], ["Se", 0.6613, 0.0391, 0.9816], ["Se", 0.6599, 0.0383, 0.122], ["O", 0.064, 0.0444, 0.6291], ["O", 0.5133, 0.8443, 0.6931], ["Hf", 0.9056, 0.861, 0.3365], ["Hf", 0.9744, 0.1503, 0.4283], ["O", 0.3025, 0.9729, 0.5151], ["O", 0.2789, 0.4717, 0.4628], ["Y", 0.4756, 0.1887, 0.8164], ["O", 0.8152, 0.6808, 0.8433], ["Y", 0.6426, 0.7549, 0.7349], ["Hf", 0.1582, 0.9917, 0.4571], ["N", 0.593, 0.4009, 0.8588], ["N", 0.6601, 0.1053, 0.7357], ["O", 0.2618, 0.5863, 0.6664], ["Y", 0.4928, 0.1674, 0.5362], ["O", 0.9122, 0.2417, 0.6884], ["N", 0.3701, 0.1776, 0.3034], ["Hf", 0.677, 0.9741, 0.5243], ["O", 0.4087, 0.6781, 0.3998], ["O", 0.3971, 0.569, 0.3018], ["N", 0.2977, 0.1573, 0.4151], ["N", 0.8185, 0.6965, 0.7302], ["Hf", 0.7841, 0.292, 0.4647], ["O", 0.8044, 0.8948, 0.7988], ["O", 0.5322, 0.53, 0.761], ["Hf", 0.4235, 0.7085, 0.6195], ["O", 0.3475, 0.6957, 0.5341], ["N", 0.1025, 0.2845, 0.3657], ["O", 0.8775, 0.4414, 0.4071], ["Hf", 0.8365, 0.2998, 0.6038], ["N", 0.2368, 0.2903, 0.2619], ["O", 0.7527, 0.9074, 0.345], ["O", 0.8545, 0.4708, 0.8007], ["O", 0.5147, 0.8574, 0.3215], ["Hf", 0.6479, 0.0015, 0.3786], ["O", 0.5895, 0.3008, 0.4545], ["Hf", 0.9089, 0.5925, 0.5433], ["Y", 0.1407, 0.4678, 0.5285], ["O", 0.9224, 0.2798, 0.8047], ["N", 0.2104, 0.4677, 0.7737], ["Hf", 0.1784, 0.1482, 0.3342], ["O", 0.1764, 0.8453, 0.4136], ["O", 0.6516, 0.4409, 0.2317], ["O", 0.9612, 0.2918, 0.488], ["N", 0.0144, 0.9918, 0.3999], ["O", 0.4013, 0.0733, 0.7318], ["O", 0.5171, 0.7962, 0.8014], ["Hf", 0.9476, 0.8461, 0.7859], ["Hf", 0.3392, 0.6332, 0.8215], ["O", 0.4213, 0.9838, 0.8414], ["Hf", 0.7886, 0.5206, 0.3006], ["N", 0.801, 0.6887, 0.5729], ["O", 0.7625, 0.3656, 0.6658], ["O", 0.0188, 0.4918, 0.7239], ["Y", 0.1495, 0.7072, 0.6866], ["O", 0.6562, 0.6975, 0.42], ["O", 0.0523, 0.7306, 0.6037], ["N", 0.0837, 0.6322, 0.501], ["N", 0.2436, 0.3019, 0.6942], ["Hf", 0.0128, 0.648, 0.4137], ["N", 0.7909, 0.3872, 0.5404], ["Hf", 0.3393, 0.3303, 0.4652], ["O", 0.6789, 0.6488, 0.2987], ["O", 0.0869, 0.8572, 0.8414], ["Hf", 0.0414, 0.4787, 0.8083], ["Hf", 0.6812, 0.0164, 0.6566], ["Hf", 0.5957, 0.5668, 0.5836], ["Y", 0.3254, 0.8026, 0.3676], ["O", 0.3469, 0.2396, 0.538], ["O", 0.885, 0.4149, 0.2869], ["O", 0.1001, 0.8772, 0.7107], ["O", 0.6349, 0.1131, 0.4958], ["Y", 0.9294, 0.8244, 0.646], ["N", 0.4297, 0.4268, 0.3858], ["Hf", 0.8044, 0.3139, 0.7405], ["Hf", 0.4703, 0.9265, 0.7605], ["O", 0.3095, 0.2077, 0.7893], ["N", 0.8488, 0.6377, 0.4651], ["O", 0.0274, 0.45, 0.6097], ["N", 0.6386, 0.4009, 0.3502], ["O", 0.0146, 0.9219, 0.5225], ["N", 0.2687, 0.7687, 0.7708], ["N", 0.9226, 0.6899, 0.3457], ["Hf", 0.0046, 0.107, 0.562], ["N", 0.8193, 0.1838, 0.3931], ["N", 0.1846, 0.6228, 0.8666], ["O", 0.5374, 0.3904, 0.6256], ["O", 0.586, 0.8866, 0.4464], ["O", 0.6191, 0.3296, 0.7508], ["Hf", 0.8196, 0.7894, 0.4974], ["Hf", 0.9656, 0.3772, 0.351], ["O", 0.5811, 0.6797, 0.6456], ["Y", 0.8889, 0.0894, 0.7613], ["Hf", 0.2316, 0.8203, 0.847], ["O", 0.6006, 0.1489, 0.6156], ["O", 0.793, 0.9424, 0.6862], ["O", 0.1242, 0.1848, 0.4873], ["Hf", 0.5729, 0.7166, 0.3412], ["O", 0.0479, 0.9917, 0.2878], ["O", 0.8523, 0.9966, 0.4908], ["O", 0.3843, 0.5094, 0.5859], ["Hf", 0.5409, 0.232, 0.6743], ["Hf", 0.4797, 0.6559, 0.4753], ["O", 0.3893, 0.4948, 0.8566], ["N", 0.1381, 0.5694, 0.3682], ["O", 0.0512, 0.0483, 0.7598], ["Hf", 0.2264, 0.7918, 0.5499], ["Hf", 0.119, 0.3975, 0.6802], ["O", 0.347, 0.1544, 0.6431], ["Hf", 0.479, 0.2081, 0.3762], ["Hf", 0.7147, 0.5309, 0.7836], ["Hf", 0.2743, 0.4839, 0.3699], ["N", 0.8235, 0.1077, 0.5855], ["Hf", 0.3375, 0.3884, 0.7681], ["Hf", 0.2152, 0.0847, 0.712], ["O", 0.1328, 0.2982, 0.5915], ["O", 0.5615, 0.9039, 0.5914], ["O", 0.309, 0.8116, 0.6248], ["Hf", 0.6475, 0.5076, 0.4258], ["Hf", 0.3179, 0.3108, 0.6126], ["O", 0.6337, 0.7644, 0.5306], ["O", 0.4922, 0.0407, 0.3788], ["N", 0.5292, 0.5022, 0.4966], ["Y", 0.4754, 0.4244, 0.2882], ["H", 0.6473, 0.3592, 0.2181], ["H", 0.1811, 0.3341, 0.2516], ["H", 0.2278, 0.2303, 0.2285], ["H", 0.3663, 0.1404, 0.2642], ["H", 0.3339, 0.4412, 0.8876], ["H", 0.6637, 0.4122, 0.8876], ["H", 0.8516, 0.669, 0.8778], ["H", 0.5408, 0.442, 0.8767]]}, "definitions": "The barrier for holes is the channel's valence edge less the insulator's, and that for electrons is the insulator's conduction edge less the channel's. By our own rule, the glass's valence edge passes over one filled level for every 20 anions, which in oxides usually puts it 0.2 to 0.7 eV under the highest, and with nitrogen can put it further. Its conduction edge passes over up to as many empty levels that are spread over fewer than ten atoms.", "run_times": ["r²SCAN and HSE06 on the channel in our DFT code, 2 runs (3 to 12 atoms): 24 to 45 s each on 16 vCPUs (AMD EPYC, Intel Xeon).", "melt, quench and vibrations of the glass with PET-MAD, 6 runs (106 atoms): 1,800 to 2,693 s each on 4 vCPUs (AMD EPYC).", "r²SCAN relaxation of the glass in our DFT code, 6 runs (106 atoms): 135 to 585 s each on 16 vCPUs (AMD EPYC).", "levels of the glass in our DFT code, once with HSE06 and twice with dielectric-dependent PBE0, 6 runs (106 atoms): 565 to 1,145 s each on 16 vCPUs (AMD EPYC).", "melt and quench of the film with PET-MAD, 16 runs (131 atoms): 1,920 to 2,799 s each on 4 vCPUs (AMD EPYC).", "relaxation of the sheet on the film with PET-MAD and D3, 16 runs (167 atoms): 515 to 703 s each on 4 vCPUs (AMD EPYC).", "r²SCAN+rVV10 relaxation of the stack in our DFT code, 16 runs (167 atoms): 125 to 230 s each on 16 vCPUs (AMD EPYC)."]}